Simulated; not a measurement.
{"formula": "LaGaZrO5", "space_group": "C2/c", "property": "phonon spectrum", "method": {"name": "harmonic phonons by finite displacements in r²SCAN", "program": "Our DFT code for the forces and phonopy 4.13 for the interpolation, with our own scripts for the force constants and sums", "known_error": "In our tests of r²SCAN, 11 of 136 crystals with a measured structure had an imaginary mode, and in 7 crystals whose lowest mode was at 20i to 73i cm⁻¹, VASP's lay within 9 cm⁻¹ of it."}, "notes": ["The force constants are from frozen waves at 6 distinct wavevectors, on a superlattice that is at least 11 Å across.", "The LO–TO splitting is from Born charges and ε∞ found by perturbation theory in our DFT code with r²SCAN.", "The zone's boundary is listed only where a wave doubles the cell.", "The dispersion's lines are in the reciprocal axes of the conventional cell, and run from Γ up to the wave that doubles the primitive cell. A point with * is interpolated, which is least sure for the lowest branches, and can make a real mode imaginary. At ζ = 0 the longitudinal modes have their shift for that direction. A mode with * that lies below the lowest calculated one may be the interpolation's own error.", "A negative frequency is an imaginary one.", "Wavevectors q are in the reciprocal axes of the conventional cell. After ≡ comes the shortest equivalent one.", "The remaining notes are on the crystal's structure and ground state.", "The gap in r²SCAN is typically 20 to 30% too narrow, by our tests."], "caution": "Some of these results are doubtful; see the notes after them.", "structure": {"cell": {"a": 6.886, "b": 9.394, "c": 7.479, "beta": 112.22}, "sites": [["La", "4e", 0, 0.3339, 0.25], ["Ga", "4e", 0, 0.6803, 0.25], ["Zr", "4a", 0, 0, 0], ["O", "4e", 0, 0.0851, 0.25], ["O", "8f", 0.111, 0.2068, 0.6109], ["O", "8f", 0.1817, 0.4455, 0.9234]], "relaxed_in": "r²SCAN", "starting_structure": "a calculated one from the Alexandria database"}, "values": {"has_imaginary_modes": true, "most_imaginary_frequency_cm-1": -33, "most_imaginary_at": "q = (1, 0, 0) ≡ (0, 1, 0)", "highest_frequency_cm-1": 801, "optical_frequencies_at_gamma_cm-1": [-19, 21, 102, 103, 111, 118, 134, 154, 168, 169, 178, 194, 195, 204, 232, 234, 242, 253, 256, 258, 275, 275, 314, 326, 329, 341, 364, 372, 378, 381, 400, 403, 438, 488, 504, 529, 571, 606, 606, 628, 641, 644, 718, 749, 800], "frequencies_at_zone_boundary_cm-1": {"q = (1, 0, 0) ≡ (0, 1, 0)": [-33, 22, 64, 92, 93, 110, 124, 128, 135, 152, 165, 172, 175, 183, 184, 206, 221, 222, 226, 237, 243, 262, 268, 286, 292, 296, 297, 323, 363, 371, 376, 377, 389, 408, 418, 457, 517, 524, 525, 594, 613, 630, 631, 648, 717, 718, 745, 792], "q = (1/2, 1/2, 0)": [-32, 48, 60, 71, 100, 103, 113, 139, 144, 147, 149, 165, 172, 176, 189, 190, 196, 224, 232, 239, 246, 260, 275, 284, 293, 311, 322, 324, 346, 363, 364, 387, 398, 406, 415, 466, 506, 519, 531, 583, 618, 627, 635, 642, 710, 732, 735, 801], "q = (1/2, 1/2, 1/2)": [-7, 32, 78, 87, 99, 112, 115, 117, 122, 153, 161, 171, 176, 190, 196, 199, 207, 220, 228, 242, 247, 274, 277, 283, 289, 311, 316, 323, 343, 359, 368, 378, 395, 396, 423, 430, 506, 511, 590, 595, 601, 621, 641, 650, 705, 721, 771, 783], "q = (0, 0, 1/2)": [32, 32, 66, 66, 84, 84, 110, 110, 137, 137, 177, 177, 179, 179, 192, 192, 216, 216, 232, 232, 262, 262, 275, 275, 303, 303, 344, 344, 353, 353, 371, 371, 393, 393, 416, 416, 498, 498, 580, 580, 628, 628, 634, 634, 721, 721, 783, 783], "q = (1, 0, 1/2) ≡ (0, 1, 1/2)": [32, 32, 89, 89, 106, 106, 131, 131, 154, 154, 157, 157, 171, 171, 206, 206, 216, 216, 235, 235, 254, 254, 275, 275, 307, 307, 332, 332, 342, 342, 376, 376, 400, 400, 411, 411, 512, 512, 603, 603, 615, 615, 633, 633, 718, 718, 771, 771]}, "dispersion_cm-1": {"(ζ, 0, 0)": {"ζ = 0": [-19, 0, 0, 0, 26, 102, 107, 111, 118, 134, 160, 168, 172, 194, 195, 196, 204, 232, 237, 242, 253, 256, 274, 275, 314, 326, 328, 337, 341, 364, 372, 381, 400, 403, 438, 459, 488, 504, 530, 606, 607, 628, 633, 644, 715, 718, 749, 800], "ζ = 1/2*": [15, 31, 70, 75, 83, 115, 131, 132, 137, 140, 156, 166, 172, 177, 185, 200, 202, 223, 229, 232, 247, 264, 270, 284, 295, 311, 313, 341, 352, 354, 369, 385, 396, 403, 416, 453, 514, 518, 530, 585, 622, 629, 632, 639, 719, 725, 732, 800], "ζ = 1": [-33, 22, 64, 92, 93, 110, 124, 128, 135, 152, 165, 172, 175, 183, 184, 206, 221, 222, 226, 237, 243, 262, 268, 286, 292, 296, 297, 323, 363, 371, 376, 377, 389, 408, 418, 457, 517, 524, 525, 594, 613, 630, 631, 648, 717, 718, 745, 792]}, "(0, ζ, 0)": {"ζ = 0": [-19, 0, 0, 0, 21, 102, 103, 114, 118, 134, 154, 168, 169, 178, 194, 195, 204, 234, 240, 242, 256, 258, 270, 275, 294, 314, 326, 329, 364, 372, 378, 381, 400, 403, 438, 454, 504, 517, 529, 571, 607, 628, 641, 644, 712, 728, 749, 800], "ζ = 1/2*": [-42, 28, 48, 66, 107, 113, 119, 120, 127, 133, 149, 160, 178, 180, 183, 191, 201, 227, 228, 248, 256, 270, 272, 279, 287, 308, 317, 345, 349, 364, 368, 375, 389, 405, 435, 467, 501, 527, 528, 580, 613, 623, 641, 646, 710, 725, 751, 796], "ζ = 1": [-33, 22, 64, 92, 93, 110, 124, 128, 135, 152, 165, 172, 175, 183, 184, 206, 221, 222, 226, 237, 243, 262, 268, 286, 292, 296, 297, 323, 363, 371, 376, 377, 389, 408, 418, 457, 517, 524, 525, 594, 613, 630, 631, 648, 717, 718, 745, 792]}, "(0, 0, ζ)": {"ζ = 0": [-19, 0, 0, 0, 46, 102, 111, 112, 118, 134, 158, 168, 177, 178, 194, 195, 204, 232, 241, 242, 253, 256, 274, 275, 297, 314, 326, 341, 364, 372, 376, 381, 391, 400, 403, 438, 488, 504, 564, 606, 607, 628, 629, 644, 718, 732, 749, 800], "ζ = 1/8*": [-24, 21, 26, 33, 50, 98, 105, 114, 124, 135, 160, 167, 179, 179, 194, 194, 206, 230, 233, 248, 251, 259, 275, 275, 297, 317, 325, 341, 363, 372, 373, 381, 391, 399, 403, 436, 489, 504, 566, 600, 612, 629, 629, 643, 718, 730, 753, 799], "ζ = 1/4*": [-20, 36, 43, 51, 72, 94, 96, 117, 132, 136, 164, 168, 180, 183, 190, 195, 210, 224, 225, 248, 254, 262, 273, 277, 296, 320, 325, 341, 361, 366, 370, 379, 391, 397, 406, 431, 491, 503, 569, 593, 618, 630, 631, 641, 719, 726, 762, 796], "ζ = 1/2": [32, 32, 66, 66, 84, 84, 110, 110, 137, 137, 177, 177, 179, 179, 192, 192, 216, 216, 232, 232, 262, 262, 275, 275, 303, 303, 344, 344, 353, 353, 371, 371, 393, 393, 416, 416, 498, 498, 580, 580, 628, 628, 634, 634, 721, 721, 783, 783]}}, "density_of_states": {"bin_width_cm-1": 50, "percent_of_modes": [3, 6, 10, 12, 10, 9, 8, 9, 5, 1, 4, 3, 8, 0, 5, 3, 0], "percent_imaginary": 1.4}, "mean_frequency_cm-1": null, "zero_point_energy_meV_per_atom": null, "vibrational_entropy_J_per_K_mol_atoms": null, "isochoric_heat_capacity_J_per_K_mol_atoms": null}, "ground_state": {"method": "r²SCAN", "program": "our DFT code", "energy_above_hull_meV_per_atom": 33, "magnetic_order": "none"}, "notes_on_the_results": {"notes": ["There are imaginary modes at 4 of the 6 wavevectors that were calculated. The lowest calculated mode is 33i cm⁻¹ at the zone-boundary point q = (1, 0, 0) ≡ (0, 1, 0). It has 87% of its kinetic energy on La, and moves the atoms mostly along c. La moves furthest. So the crystal would distort at 0 K, unless zero-point motion prevents it. Heat can make such a structure stable, which harmonic phonons can't show.", "The optical frequencies at Γ are without the shift of the longitudinal modes, which takes none above the highest.", "The sums over the modes don't count as values, since they need every mode to be real. With every imaginary mode, which is 1.4% of all, taken as a real one of the same size, the sums over the zone give a mean frequency of 333 cm⁻¹, a zero-point energy of 62.0 meV per atom, and at 298 K an entropy of 22.5 and a heat capacity of 19.6 J/(K·mol of atoms). The lowest gap in the spectrum runs from 467 to 488 cm⁻¹."]}, "run_times": {"this_property": ["Our DFT code, r²SCAN single point, 31 runs (16 atoms, 4×4×4 k-mesh): 14 to 28 s each on 4 vCPUs (AMD EPYC), summing to 12 min.", "Our DFT code, r²SCAN single point, 91 runs (32 atoms, 32 k-points): 10 to 25 s each on 16 vCPUs, summing to 26 min.", "Our DFT code, r²SCAN DFPT permittivity and Born charges with their ground state (16 atoms, 45 k-points, further k-points of its own for the field's response): 15 s on 16 vCPUs (AMD EPYC).", "phonopy, phonon spectrum and thermal properties from given force constants (16 atoms): 6 s on 4 vCPUs (AMD EPYC).", "phonopy, phonon density of states from given force constants (16 atoms): 3 s on 4 vCPUs (AMD EPYC).", "phonopy, phonon dispersion from given force constants (16 atoms): 2 s on 4 vCPUs (AMD EPYC).", "Together these used 7.9 vCPU-hours."]}}